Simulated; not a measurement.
{"formula": "TiMo2", "space_group": "Fmmm", "property": "relaxed structure and formation energy", "method": {"name": "r²SCAN", "program": "dft", "known_error": "On alloys and other crystals with few anions or none in our tests, it missed measured formation enthalpies by 0.05 eV per atom and volumes by 1.5% on average. Its competing phases and elements may have used any of our builds. Put on one zero, their energies agreed within 0.13 meV per atom in nine of ten, but about one magnetic run in fifty ended in another state."}, "notes": ["A learned potential took the relaxation's first steps, and DFT finished it. No distortion of lower symmetry was looked for, except any that an order of spins or orbitals brings, so the crystal may be unstable against one.", "The hull is built from a list of measured and predicted phases of these elements, in the same method. Most of those were relaxed by a learned potential and then loosely by DFT, which in a few left the potential's cell as it was.", "In our tests the cohesive energies of 22 transition metals missed by 0.4 eV per atom on average, and a compound carries its elements' errors in proportion.", "The states at the Fermi level are averaged over about 0.1 eV.", "The formation energy is relative to ω-Ti (lower in r²SCAN than its usual form) and bcc Mo.", "The relaxed crystal is itself among the listed phases, one from the Materials Project."], "structure": {"cell": {"a": 3.147, "b": 4.558, "c": 13.197}, "sites": [["Ti", "4a", 0, 0, 0], ["Mo", "8i", 0, 0, 0.3314]], "relaxed_in": "r²SCAN", "before_relaxation": {"source": "a calculated one from the Alexandria database", "space_group": "Fmmm", "cell": {"a": 3.155, "b": 4.566, "c": 13.254}, "sites": [["Ti", "4a", 0, 0, 0], ["Mo", "8i", 0, 0, 0.3324]]}}, "values": {"formation_energy_eV_per_atom": -0.058, "energy_above_hull_meV_per_atom": 89, "cohesive_energy_eV_per_atom": 5.37, "band_gap_eV": 0.0, "states_at_fermi_level_per_eV_per_atom": 0.96, "unenhanced_sommerfeld_coefficient_mJ_per_K2_per_mol_of_atoms": 2.26, "density_g_per_cm3": 8.41, "volume_Å3_per_atom": 15.78, "magnetic_order": "none", "dimensions_of_bonding": 3, "is_polar": false, "nearest_neighbours_Å": {"Mo–Mo": 2.66, "Ti–Mo": 2.72}, "neighbours": {"Ti": "8 Mo (4 at 2.72 and 4 at 3.18 Å) and 6 Ti (4 at 2.77 and 2 at 3.15 Å)", "Mo": "10 Mo (6 at 2.66 to 2.77 and 4 at 3.13 to 3.15 Å) and 4 Ti (2 at 2.72 and 2 at 3.18 Å)"}, "lowest_mixture_of_other_formulas": [{"formula": "TiMo3", "space_group": "P2_1/m", "share_of_atoms": 0.571, "formation_energy_eV_per_atom": -0.137, "structure_is_by_analogy": true}, {"formula": "Ti4Mo5", "space_group": "C2/m", "share_of_atoms": 0.429, "formation_energy_eV_per_atom": -0.121, "structure_is_by_analogy": true}], "energy_above_that_mixture_meV_per_atom": 72}, "notes_on_the_results": {"notes": ["The crystal lies 89 meV per atom above another structure of this formula, one from OQMD in space group I4/mmm. That structure has a formation energy of −0.147 eV per atom and 15.7 Å³ per atom, and is listed with 3 atoms in its primitive cell. On its own mesh of k-points, that structure's gap is zero in r²SCAN.", "No lower state came from starting with parallel or opposed spins."]}, "run_times": {"relaxation_and_ground_state": ["The learned potential PET-MAD, first guess at the structure, which DFT may not use (3 atoms): 12 s on 4 vCPUs (Intel Xeon).", "r²SCAN single point, 16 runs: from 6 s (3 atoms, 189 k-points, spin-polarised) to 23 s (6 atoms, 392 k-points, spin-polarised, light settings) on 4 vCPUs (Intel Xeon), summing to 3.0 min.", "r²SCAN single point (6 atoms, 384 k-points, spin-polarised, light settings): 13 s on 16 vCPUs (Intel Xeon).", "r²SCAN relaxation (3 atoms, 768 k-points, 6 steps): 10 s on 4 vCPUs (Intel Xeon).", "r²SCAN relaxation (3 atoms, 4,608 k-points, 5 steps): 7 s on 16 vCPUs (AMD EPYC).", "r²SCAN single point with band energies (3 atoms, 945 k-points, bands at 711 k-points): 14 s on 4 vCPUs (Intel Xeon).", "Together these used 20 vCPU-minutes."]}}